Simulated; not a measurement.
{"formula": "Co10GaB3", "space_group": "Fm-3m", "property": "Bader charges", "method": {"name": "r²SCAN, with Bader's analysis of the density", "program": "our DFT code", "known_error": "In our tests on over 100 crystals, our DFT code's and VASP's mean charges of an element differed by 0.01 e in the median, and by about 0.3 e at most, in perchlorates, where our DFT code's match a calculation with all the electrons."}, "notes": ["Sites are numbered by element in the order of the structure's list, and are given only where an element's atoms differ by 0.05 e or more.", "A Bader charge is not an oxidation state: in a salt it's usually smaller, and in an alloy it also counts how the atoms share the space.", "Our own script averages the atoms' charges, and gives any maximum of the density on a bond between two like atoms of a non-metal or metalloid to those atoms.", "Electrons between the atoms, as in an electride, count as an atom's unless the density has a maximum there.", "The remaining notes are on the crystal's structure and ground state.", "r²SCAN puts the magnetic metals Cr, Fe and Co too low in energy beside many of their compounds, so one that has been made can seem unstable, most of all where that element is among its competing phases.", "r²SCAN can give a metal moments that are too large, or that the real one lacks, and can choose the wrong order."], "structure": {"cell": {"a": 10.356}, "sites": [["Co", "32f", 0.3816, 0.3816, 0.3816], ["Co", "48h", 0, 0.1676, 0.1676], ["Ga", "8c", 0.25, 0.25, 0.25], ["B", "24e", 0.2812, 0, 0]], "relaxed_in": "r²SCAN", "starting_structure": "a calculated one from the Alexandria database"}, "values": {"mean_charges_e": {"Co": 0.1, "Ga": 0.45, "B": -0.5}, "charges_of_unlike_sites_e": {"Co1": 0.01, "Co2": 0.17}, "mean_basin_volumes_Å3": {"Co": 10.5, "Ga": 11.7, "B": 7.4}}, "ground_state": {"method": "r²SCAN", "program": "our DFT code", "energy_above_hull_meV_per_atom": 64, "magnetic_order": "ferromagnetic"}, "run_times": {"this_property": ["Our DFT code, r²SCAN single point with Bader charges (28 atoms, 7×7×7 k-mesh, spin-polarised): 80 s on 16 vCPUs (AMD EPYC)."]}}